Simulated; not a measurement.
{"formula": "Hf2Nb2C3", "space_group": "C2/m", "property": "relaxed structure and formation energy", "method": {"name": "r²SCAN", "program": "dft", "known_error": "On alloys and other crystals with few anions or none in our tests, it missed measured formation enthalpies by 0.05 eV per atom and volumes by 1.5% on average. Its competing phases and elements may have used any of our builds. Put on one zero, their energies agreed within 0.13 meV per atom in nine of ten, but about one magnetic run in fifty ended in another state."}, "notes": ["A learned potential took the relaxation's first steps, and DFT finished it. No distortion of lower symmetry was looked for, except any that an order of spins or orbitals brings, so the crystal may be unstable against one.", "The values with spin–orbit coupling rest on a further run, with no atom moved. All the others leave it out.", "The hull is built from a list of measured and predicted phases of these elements, in the same method. Most of those were relaxed by a learned potential and then loosely by DFT, which in a few left the potential's cell as it was.", "In our tests the cohesive energies of 22 transition metals missed by 0.4 eV per atom on average, and a compound carries its elements' errors in proportion.", "The states at the Fermi level are averaged over about 0.1 eV.", "A label such as C1 counts that element's sites, in the structure's order.", "The formation energy is relative to hcp Hf, bcc Nb and graphite.", "Our list of phases has no other structure of this formula, so none was compared."], "structure": {"cell": {"a": 10.813, "b": 3.239, "c": 5.512, "beta": 103.17}, "sites": [["Hf", "4i", 0.379, 0, 0.1329], ["Nb", "4i", 0.1386, 0, 0.3578], ["C", "2a", 0, 0, 0], ["C", "4i", 0.2502, 0, 0.749]], "relaxed_in": "r²SCAN", "before_relaxation": {"source": "a calculated one from the Alexandria database", "space_group": "C2/m", "cell": {"a": 10.833, "b": 3.25, "c": 5.534, "beta": 102.9}, "sites": [["Hf", "4i", 0.3786, 0, 0.1314], ["Nb", "4i", 0.1381, 0, 0.3586], ["C", "2a", 0, 0, 0], ["C", "4i", 0.2501, 0, 0.7496]]}}, "values": {"formation_energy_eV_per_atom": -0.854, "energy_above_hull_meV_per_atom": 20, "cohesive_energy_eV_per_atom": 7.77, "band_gap_eV": 0.0, "states_at_fermi_level_per_eV_per_atom": 0.3, "unenhanced_sommerfeld_coefficient_mJ_per_K2_per_mol_of_atoms": 0.71, "density_g_per_cm3": 10.23, "volume_Å3_per_atom": 13.43, "magnetic_order": "none", "formation_energy_with_spin_orbit_eV_per_atom": -0.855, "band_gap_with_spin_orbit_eV": 0.0, "states_at_fermi_level_with_spin_orbit_per_eV_per_atom": 0.3, "dimensions_of_bonding": 3, "is_polar": false, "nearest_neighbours_Å": {"Nb–C": 2.18, "Hf–C": 2.25}, "neighbours": {"Hf": "5 C (1 at 2.25, 2 at 2.30 and 2 at 2.33 Å), 7 Nb at 3.12 to 3.28 Å and 5 Hf (2 at 3.24, 2 at 3.27 and 1 at 3.28 Å)", "Nb": "4 C (2 at 2.18, 1 at 2.19 and 1 at 2.22 Å), 4 Nb (2 at 3.03 and 2 at 3.24 Å) and 7 Hf at 3.12 to 3.28 Å", "C1": "2 Nb at 2.19 Å and 4 Hf at 2.30 Å", "C2": "3 Nb (2 at 2.18 and 1 at 2.22 Å) and 3 Hf (1 at 2.25 and 2 at 2.33 Å)"}, "lowest_mixture_of_other_formulas": [{"formula": "HfC", "space_group": "Fm-3m", "share_of_atoms": 0.571, "formation_energy_eV_per_atom": -1.086, "structure_is_from": "the Materials Project"}, {"formula": "Nb2C", "space_group": "Pnma", "share_of_atoms": 0.429, "formation_energy_eV_per_atom": -0.591, "structure_is_from": "the Materials Project"}], "energy_above_that_mixture_meV_per_atom": 20}, "notes_on_the_results": {"notes": ["Through its 5 C, Hf shares edges with 5 Hf and 3 Nb, and corners with 2 Hf (Hf–C–Hf 180°) and 7 Nb. Through its 4 C, Nb shares edges with 3 Hf and 2 Nb, and corners with 7 Hf and 3 Nb (Nb–C–Nb 96 to 180°).", "The relaxed crystal is itself among the listed phases, one from Alexandria.", "No lower state came from starting with parallel spins."]}, "run_times": {"relaxation_and_ground_state": ["The learned potential PET-MAD, first guess at the structure, which DFT may not use (7 atoms): 11 s on 4 vCPUs (Intel Xeon).", "r²SCAN single point, 5 runs (7 atoms): from 6 s (392 k-points, light settings) to 43 s (972 k-points) on 4 vCPUs, summing to 90 s.", "r²SCAN relaxation, 2 runs (7 atoms): 17 s (432 k-points, 6 steps) and 26 s (972 k-points, 5 steps) on 4 vCPUs.", "r²SCAN single point with band energies (7 atoms, 432 k-points, bands at 614 k-points): 16 s on 4 vCPUs (AMD EPYC 9R45).", "r²SCAN single point with density of states (7 atoms, 225 k-points, 1,800-point k-mesh for the density of states): 10 s on 4 vCPUs (AMD EPYC 9R45).", "r²SCAN+SOC single point with density of states (7 atoms, 225 k-points, 1,800-point k-mesh for the density of states): 1.9 min on 4 vCPUs (Intel Xeon Platinum 8259CL).", "Together these used 19 vCPU-minutes."]}}